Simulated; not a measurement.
{"formula": "Rb3CeSb2Te6", "space_group": "C2/m", "property": "a calculation that gave no result", "of": {"calculation": "an absorption spectrum", "settings": {"gap": "HSE06", "wavelength": 589, "thickness": 500}}, "method": {"name": "an absorption spectrum, for the crystal as relaxed in r²SCAN+rVV10", "program": "dft"}, "notes": ["The remaining notes are on the crystal's structure and ground state.", "r²SCAN leaves the 4f electron of trivalent Ce at the Fermi level, which can make an insulator a metal. A partly filled 4f shell has several states in r²SCAN, and a calculation can end in one that is up to 0.1 eV per atom above the lowest.", "With spin–orbit coupling a gap in r²SCAN+rVV10 is usually too narrow, so it needn't be nearer the real one than the gap without.", "r²SCAN+rVV10 can choose the wrong magnetic order, or give one to a crystal that really has none."], "caution": "The crystal's structure or ground state is in some doubt; see the notes after the results.", "structure": {"cell": {"a": 7.894, "b": 13.675, "c": 8.838, "beta": 107.36}, "sites": [["Rb", "2a", 0, 0, 0], ["Rb", "4g", 0, 0.3362, 0], ["Ce", "2d", 0, 0.5, 0.5], ["Sb", "4h", 0, 0.1671, 0.5], ["Te", "4i", 0.2233, 0, 0.7011], ["Te", "8j", 0.2396, 0.3281, 0.7024]], "relaxed_in": "r²SCAN+rVV10", "starting_structure": "a calculated one from the Alexandria database"}, "ground_state": {"method": "r²SCAN+rVV10", "program": "dft", "energy_above_hull_meV_per_atom": 8, "magnetic_order": "ferromagnetic", "kind_of_order_is_decided_in_this_method": false}, "notes_on_the_results": {"notes": ["The electrons settled in another state when the spectrum was calculated.", "The remaining notes are on the crystal's structure and ground state.", "The magnetic order is undecided, since the lowest states are too close to rank with confidence.", "The magnetic order is in doubt, since the runs that ranked the orders may have filled the orbitals differently.", "Beside the open 4f shell of trivalent Ce, the gap in r²SCAN+rVV10 usually opens at the 4f levels, and one of this size was typically a third of HSE06's in our tests."]}, "run_times": {"this_calculation": ["r²SCAN+rVV10 single point with independent-particle optics (12 atoms, 100 k-points, 89 empty bands, k·p interpolation between the k-points, spin-polarised): 22 min on 16 vCPUs (Intel Xeon)."]}}